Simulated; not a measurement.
{"formula": "Mg6SeS5", "space_group": "C2/m", "property": "quasiparticle band gap", "method": {"name": "G₀W₀ from r²SCAN, without phonons or spin–orbit coupling, but for the values that name the coupling", "program": "dft", "known_error": "In our tests on 44 semiconductors without heavy atoms, none an oxide, G₀W₀ from r²SCAN missed the measured band gap by 0.15 eV on average, and was more often too wide."}, "notes": ["For the gap with spin–orbit coupling, each band edge is moved as the coupling moves it in r²SCAN.", "Excitons absorb light below this gap: by some tens of meV in a covalent semiconductor, by up to several tenths of an eV in an oxide, and by 1 to 4 eV where molecular ions or separate groups, such as NO₂⁻ or VO₄³⁻, hold them.", "The DFT code gives the quasiparticle levels, and our own scripts extrapolate them in plane waves and k-points and interpolate them onto a denser mesh of k-points.", "Coordinates of k are in the reciprocal axes of the conventional cell."], "caution": "Some of these results are doubtful; see the notes after them.", "structure": {"cell": {"a": 6.43, "b": 11.138, "c": 6.428, "beta": 109.47}, "sites": [["Mg", "4i", 0.2568, 0, 0.7463], ["Mg", "8j", 0.245, 0.3293, 0.7475], ["Se", "2a", 0, 0, 0], ["S", "2d", 0, 0.5, 0.5], ["S", "4g", 0, 0.3336, 0], ["S", "4h", 0, 0.1667, 0.5]], "relaxed_in": "r²SCAN", "starting_structure": "a calculated one from the Alexandria database"}, "values": {"band_gap_eV": 4.46, "gap_type": "indirect", "valence_top_at": "Γ", "conduction_bottom_at": "zone-boundary point k = (0.5, 0.5, −0.5)", "least_direct_gap_eV": 4.57, "least_direct_gap_at": "zone-boundary point k = (0, 1, 0)", "numerical_error_eV": 0.07, "quasiparticle_weight_at_valence_top": 0.79, "quasiparticle_weight_at_conduction_bottom": 0.82, "gap_between_the_same_states_in_r²SCAN_eV": 3.23, "gap_between_the_same_states_with_bare_exchange_eV": 9.6, "band_gap_with_spin_orbit_eV": 4.41, "least_direct_gap_with_spin_orbit_eV": 4.56}, "ground_state": {"method": "r²SCAN", "program": "dft", "energy_above_hull_meV_per_atom": 9, "band_gap_eV": 3.23, "magnetic_order": "none"}, "notes_on_the_results": {"notes": ["In r²SCAN the conduction-band bottom is at the zone-boundary point k = (0, 1, 0), where G₀W₀'s band is too near its own bottom to tell which is lower.", "On 27 k-points, with the screening and the empty bands cut off at 100 eV, G₀W₀'s gap is an unconverged 4.16 eV. Extrapolating the mesh, from 8 and 27 points, changes that by +0.01 eV. Extrapolating the basis, by runs with harder PAW files and cutoffs of up to 260 eV on a coarser mesh, and by a remainder that is fitted to higher cutoffs in small cells, changes it by +0.29 eV. The numerical error is about ±0.07 eV, mostly from the basis."]}, "run_times": {"this_property": ["G₀W₀@r²SCAN quasiparticle energies with their ground state, 4 runs (12 atoms): from 10 s (3 k-points, 546 bands, 100 eV screening cutoff) to 25 s (3 k-points, 1,098 bands, 165 eV screening cutoff) on 4 vCPUs (AMD EPYC), summing to 77 s.", "G₀W₀@r²SCAN quasiparticle energies with their ground state, 2 runs (12 atoms): 16 s (3×3×3 k-mesh, 546 bands, 100 eV screening cutoff) and 19 s (3 k-points, 2,119 bands, 260 eV screening cutoff) on 16 vCPUs (AMD EPYC).", "r²SCAN single point with band energies (12 atoms, 36 k-points, bands at 11 k-points): 12 s on 4 vCPUs (AMD EPYC).", "r²SCAN+SOC single point with band energies (12 atoms, 36 k-points, with a search for the band edges over many further k-points): 12 s on 16 vCPUs (AMD EPYC).", "Together these used 18 vCPU-minutes."]}}